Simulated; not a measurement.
{"formula": "Nb3SiTe6", "space_group": "Pnma", "property": "one free layer's structure and bands, and the energy to peel it off the crystal", "method": {"name": "r²SCAN+rVV10", "program": "dft", "known_error": "Layers with moments or a Hubbard U are all but untested against measurement, and in our tests of r²SCAN+rVV10 on others its exfoliation energies lay within the wide scatter of measurements for three crystals and 35% under the one measurement for a fourth, and of gapless layers only graphene has been compared, whose work function it put 0.3 eV too low."}, "notes": ["The layer's values leave out spin–orbit coupling.", "The free layer keeps the order of spins that it has within the crystal, and no other was tried.", "r²SCAN can give a metal moments that the real one lacks, so the layer's may be false, and so may the bands that it has with them.", "The shortest contact between the crystal's layers is Te–Te.", "The layer was relaxed with about 14 Å of vacuum between its images, keeping its symmetry, and wasn't tested for distortions or unstable vibrations. Its cell is converged to about 0.3% by its stress, with any steps made between relaxations in fixed cells.", "The space group and the ground state are the bulk crystal's, as are the sizes of the errors in the later notes, though their warnings about the method hold for the layer too."], "caution": "The crystal's structure or ground state is in some doubt; see the notes after the results.", "values": {"exfoliation_energy_meV_per_Å2": 23.0, "exfoliation_energy_meV_per_atom": 85, "layer_band_gap_eV": 0.0, "layer_gap_of_one_spin_eV": 1.03, "layer_work_function_eV": 4.97, "layer_magnetic_order": "ferromagnetic", "layer_net_moment_μB_per_formula_unit": 1.0, "layer_thickness_between_outermost_nuclei_Å": 3.8, "layer_strain_when_freed_percent": 0.0, "layer_spacing_in_the_crystal_Å": 7.08, "shortest_contact_between_layers_Å": 3.92}, "structure": {"free_layer": {"layer_group_in_its_standard_setting": "pb2_1m", "cell": {"a": 6.382, "b": 11.582, "gamma": 90.0}, "columns": ["element", "x", "y", "height_Å", "moment_within_its_sphere_μB"], "atoms": [["Nb", 0.0584, 0.938, 0.0, 0.14], ["Nb", 0.2537, 0.4141, 0.0, 0.36], ["Nb", 0.2839, 0.7182, 0.0, 0.2], ["Nb", 0.5584, 0.062, 0.0, 0.14], ["Nb", 0.7537, 0.5859, 0.0, 0.36], ["Nb", 0.7839, 0.2818, 0.0, 0.2], ["Si", 0.1644, 0.1751, 0.0, -0.01], ["Si", 0.6644, 0.8249, 0.0, -0.01], ["Te", 0.4346, 0.5673, -1.898, -0.01], ["Te", 0.9346, 0.4328, -1.898, -0.01], ["Te", 0.3862, 0.9054, -1.863, 0.0], ["Te", 0.8862, 0.0946, -1.863, 0.0], ["Te", 0.4421, 0.2517, -1.816, 0.0], ["Te", 0.9421, 0.7483, -1.816, 0.0], ["Te", 0.4421, 0.2517, 1.816, 0.0], ["Te", 0.9421, 0.7483, 1.816, 0.0], ["Te", 0.3862, 0.9054, 1.863, 0.0], ["Te", 0.8862, 0.0946, 1.863, 0.0], ["Te", 0.4346, 0.5673, 1.898, -0.01], ["Te", 0.9346, 0.4328, 1.898, -0.01]], "relaxed_in": "r²SCAN+rVV10"}, "bulk_crystal": {"cell": {"a": 6.382, "b": 14.154, "c": 11.582}, "sites": [["Nb", "4c", 0.0294, 0.25, 0.1883], ["Nb", "4c", 0.3047, 0.25, 0.5319], ["Nb", "4c", 0.333, 0.25, 0.8361], ["Si", "4c", 0.4244, 0.25, 0.0748], ["Te", "8d", 0.1462, 0.1219, 0.9989], ["Te", "8d", 0.1529, 0.1165, 0.6824], ["Te", "8d", 0.201, 0.1184, 0.3449]], "relaxed_in": "r²SCAN+rVV10", "starting_structure": "a measured one from the Crystallography Open Database"}}, "ground_state": {"method": "r²SCAN+rVV10", "program": "dft", "energy_above_hull_meV_per_atom": 0, "magnetic_order": "ferromagnetic", "kind_of_order_is_decided_in_this_method": false}, "notes_on_the_results": {"notes": ["The layer's bands touch or nearly do, so in this method any gap is under 0.05 eV.", "Those are one spin's bands, and the other spin has a gap.", "The remaining notes are on the crystal's structure and ground state.", "The magnetic order is undecided, since the lowest states are too close to rank with confidence. DFT often gives a metal weak moments that the real one lacks, so this one's may not be real."]}, "run_times": {"this_property": ["r²SCAN+rVV10 single point, 9 runs (spin-polarised): from 56 s (20 atoms, 45 k-points, cell with vacuum) to 7.8 min (40 atoms, 225 k-points) on 16 vCPUs (AMD EPYC), summing to 38 min.", "r²SCAN+rVV10 relaxation in a fixed cell, 3 runs (20 atoms, 45 k-points, spin-polarised, cell with vacuum, 4 steps): 88 s to 3.8 min each on 16 vCPUs, summing to 6.8 min.", "r²SCAN+rVV10 single point with band energies, 4 runs (20 atoms, 45 k-points, spin-polarised, cell with vacuum): from 2.3 min (bands at 19 k-points) to 3.7 min (bands at 69 k-points) on 16 vCPUs (AMD EPYC), summing to 11 min.", "Together these used 15 vCPU-hours."]}}